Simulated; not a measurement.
{"material": "amorphous SiO₂/largely crystalline HfO₂ with an oxide layer of 75% Y and 25% Sc", "family": "dipole layers between amorphous silica and largely crystalline hafnia", "design": {"dopant": "Y", "codopant": "Sc", "share": 25}, "added_cations_1e14_per_cm2": {"Sc": 1.81, "Y": 5.44}, "method": "Learned potentials made this structure. NEP89 quenched the two films, and PET-MAD relaxed them, and then, with every mass set to 25 u, melted the middle of the stack at 5000 K, held it at 3200 K for 4.5 ps, cooled it to 1400 K in 9 ps and then to 100 K, and relaxed it. r²SCAN at 500 eV (PAW, Γ point, dipole correction) then relaxed it for up to 12 steps, towards 0.12 eV/Å. Atoms tagged 0 stayed where the potentials put them, and those tagged 2 moved as one body. The undoped stacks' and crystalline oxides' values were calculated beforehand in the DFT code, with the same PAW files. A threshold shift is the vacuum step of a blank, which is the same stack with a layer of HfO₂, less this stack's.", "check_against_measurements": "This method missed its check: for six elements, differences between mean shifts were 0.32 V off, where 0.25 was allowed and predicting no change gives 0.44. That supports a large change's direction, and not its size. The other quantities are unchecked. Measured with Sc alone, in other stacks: −0.05 V for a whole film of its oxide, with fixed charge taken out (Adachi et al., ECS Transactions 11(4), 157, 2007). Measured with Y alone, in other stacks: −0.14 V for 0.1 nm of its oxide, and −0.22 V for 0.7 nm (Zheng et al., IEEE Transactions on Electron Devices, 2022).", "limits": "There is no silicon channel, gate metal or fixed charge, and the layer was put at the interface by hand. The potentials have no explicit long-range electrostatics. PET-MAD's energies favour large dipoles more than r²SCAN's do, so it probably exaggerates differences between layers. The slab's free faces can set its gap. The melt's height is fixed by an assumed volume for each oxide, which the added thickness mostly repeats.", "note": "This is one small glass. Its step scatters from glass to glass by 0.6 to 1.2 V, depending on the layer, so only the mean of many is a prediction. A state's shares are as the DFT code divides it among the atoms, and another division would give other shares.", "zero_of_the_shifts": "The blank only adds HfO₂ to HfO₂, which should shift nothing, yet its vacuum step lies 0.26 ± 0.05 V from that of the stack with no layer, for an unknown cause. So the zero of these shifts is unsure by about that much, and those from the blank were mostly more negative than the measured ones.", "threshold_shift_of_all_cells_V": {"mean": -0.371, "standard_error": 0.071, "cells": 128, "mean_from_the_stack_with_no_layer": -0.106}, "r2SCAN": {"vacuum_step_hafnia_less_silica_eV": -2.199, "slab_gap_eV": 4.225, "highest_filled_state_shares": {"O": 0.96, "Si": 0.03, "Hf": 0.0, "Y": 0.01, "Sc": 0.0}, "lowest_empty_state_shares": {"O": 0.39, "Si": 0.0, "Hf": 0.61, "Y": 0.0, "Sc": 0.0}, "threshold_shift_V": -0.187, "largest_force_left_eV_per_angstrom": 0.081, "dopants": {"Sc": {"effective_coordination_number": 4.34, "oxygen_bond_angstrom": 2.01, "share_of_its_oxygens_on_Si": 0.25, "share_of_its_oxygens_on_Hf": 0.62}, "Y": {"effective_coordination_number": 6.18, "oxygen_bond_angstrom": 2.308, "share_of_its_oxygens_on_Si": 0.46, "share_of_its_oxygens_on_Hf": 0.54}}, "Si_O_Si_bridges": 41, "oxygens_on_one_Si": 14, "O_O_bonds": 0}, "structure_from_the_learned_potentials": {"cell_angstrom": [10.5, 10.5, 29.0], "elements": "O Si Si Si O O O Si O O O Si Si O Si O Si Si Si O Si O O Si O O O Si Si O O O O O Si O O Si O O Si O O O O Si O O Si O O O O Si O Si O O O Si Si O O Si O O O O O O O O Hf O O Hf O O O O Hf O O Hf Hf O Hf O O O Hf O Hf O O O O O Hf O Hf O O O Hf O O Hf O O Hf Hf O O Hf O O O O Hf Hf O O O O Hf O Hf O O Hf O O O Hf O O O Hf O Hf O O Hf Y Y O Y O O O Y O Y O Sc O O O Y Sc O O O", "tags": "11100011111001000110111001011001110001011000001100101011000001110010000121212211121221122211111221212111221211112122221122111122221211222222112111111111111111111111", "positions_angstrom": [[3.288, 2.435, 11.88], [3.912, 3.918, 11.569], [6.332, 7.413, 9.246], [1.159, 3.825, 6.053], [6.919, 7.622, 6.069], [6.469, 1.469, 6.29], [10.07, 4.459, 10.106], [9.648, 5.209, 11.499], [0.456, 9.043, 12.454], [8.598, 9.899, 11.143], [2.975, 8.702, 11.103], [8.874, 3.632, 6.379], [10.361, 4.846, 8.554], [5.012, 1.452, 13.595], [3.841, 4.795, 5.857], [1.033, 4.197, 7.64], [7.846, 0.888, 6.968], [8.271, 0.728, 10.128], [4.147, 9.476, 10.217], [4.77, 3.497, 5.458], [7.366, 6.044, 11.718], [9.794, 1.168, 9.822], [2.672, 6.399, 14.954], [8.081, 8.376, 6.953], [1.217, 0.791, 8.29], [8.869, 6.689, 11.461], [1.856, 8.238, 7.471], [3.194, 6.808, 16.431], [0.405, 0.075, 9.425], [8.982, 2.022, 6.672], [10.392, 9.069, 8.923], [0.273, 5.224, 12.561], [6.488, 6.626, 12.962], [8.597, 9.224, 13.766], [2.26, 1.358, 7.187], [3.602, 4.779, 7.456], [3.718, 9.927, 8.681], [9.904, 1.692, 14.306], [2.317, 4.683, 5.265], [7.357, 1.694, 10.982], [3.918, 1.047, 12.428], [7.567, 8.204, 8.512], [1.594, 2.268, 6.039], [10.159, 4.002, 5.427], [4.715, 6.122, 5.536], [6.066, 3.047, 6.341], [8.106, 4.538, 11.991], [5.415, 8.493, 10.027], [0.318, 7.854, 7.946], [0.245, 6.421, 8.72], [1.408, 0.095, 10.672], [8.157, 9.908, 6.412], [2.706, 0.062, 12.95], [4.162, 3.597, 8.399], [10.361, 3.227, 14.392], [9.49, 9.833, 12.53], [7.372, 3.883, 5.817], [3.384, 2.216, 8.0], [7.768, 0.681, 8.553], [3.17, 9.232, 7.304], [5.41, 7.195, 6.545], [3.994, 4.026, 9.942], [6.619, 6.233, 10.313], [1.859, 9.647, 11.879], [5.585, 6.609, 8.06], [2.811, 0.039, 6.411], [4.584, 0.253, 11.142], [9.612, 7.793, 6.826], [8.996, 4.578, 7.701], [4.389, 8.449, 6.613], [5.712, 3.369, 7.913], [2.542, 8.194, 16.987], [4.386, 10.397, 23.306], [2.039, 0.139, 18.067], [5.858, 10.398, 21.922], [3.306, 10.481, 19.597], [3.093, 8.655, 23.679], [8.378, 6.897, 21.727], [3.117, 5.022, 12.442], [7.339, 8.634, 19.999], [0.675, 1.689, 18.446], [8.381, 3.398, 21.728], [0.062, 5.243, 16.267], [4.386, 3.398, 23.309], [6.97, 5.151, 22.213], [10.0, 0.093, 18.001], [0.762, 4.922, 18.175], [5.853, 6.899, 21.919], [0.287, 1.647, 23.73], [0.286, 8.649, 23.732], [5.995, 1.553, 18.343], [7.337, 3.387, 17.904], [8.538, 3.431, 19.58], [9.799, 1.727, 19.938], [4.978, 10.073, 18.548], [3.132, 10.399, 21.721], [5.534, 8.647, 23.735], [2.337, 8.593, 19.886], [9.638, 3.398, 23.31], [4.734, 3.148, 17.637], [1.719, 5.152, 22.208], [1.971, 1.652, 20.097], [9.814, 5.048, 19.677], [7.497, 10.441, 18.111], [1.723, 1.65, 22.206], [0.602, 6.901, 21.917], [8.197, 6.052, 15.217], [6.973, 1.648, 22.215], [7.243, 1.681, 20.044], [3.442, 3.697, 14.89], [6.378, 8.633, 18.122], [8.925, 6.927, 19.719], [5.858, 3.399, 21.922], [7.294, 5.132, 20.058], [1.722, 8.65, 22.205], [0.607, 10.4, 21.916], [0.284, 5.149, 23.732], [5.531, 5.149, 23.735], [1.951, 5.122, 20.053], [3.377, 3.364, 19.526], [9.636, 6.899, 23.309], [8.384, 10.392, 21.729], [4.499, 4.994, 19.749], [6.036, 1.129, 16.389], [8.26, 1.9, 14.639], [8.754, 10.429, 19.687], [3.13, 3.4, 21.725], [9.64, 10.396, 23.308], [8.344, 5.151, 23.683], [8.347, 1.65, 23.684], [0.825, 8.908, 17.932], [3.09, 5.154, 23.678], [10.07, 8.667, 16.363], [6.278, 3.837, 14.953], [6.971, 8.648, 22.212], [3.126, 6.908, 21.723], [0.605, 3.401, 21.917], [3.094, 1.651, 23.678], [4.383, 6.9, 23.307], [5.534, 1.648, 23.735], [3.295, 6.696, 19.595], [9.938, 8.764, 19.741], [8.344, 8.648, 23.685], [4.926, 2.545, 15.51], [5.942, 5.232, 18.158], [1.513, 4.695, 14.158], [2.692, 5.851, 17.728], [4.682, 5.412, 14.068], [10.435, 0.861, 15.549], [4.49, 1.703, 19.775], [0.13, 6.932, 18.3], [8.523, 10.383, 16.08], [5.404, 4.055, 12.229], [6.949, 2.636, 12.778], [7.04, 8.634, 16.134], [9.394, 6.886, 16.576], [5.026, 7.323, 18.827], [9.904, 3.251, 17.842], [4.817, 6.465, 16.263], [8.644, 3.876, 15.846], [7.446, 7.689, 14.421], [9.907, 0.9, 12.885], [7.822, 6.865, 18.023], [1.974, 3.253, 18.063]]}, "structure_after_r2SCAN": {"cell_angstrom": [10.5, 10.5, 29.0], "elements": "O Si Si Si O O O Si O O O Si Si O Si O Si Si Si O Si O O Si O O O Si Si O O O O O Si O O Si O O Si O O O O Si O O Si O O O O Si O Si O O O Si Si O O Si O O O O O O O O Hf O O Hf O O O O Hf O O Hf Hf O Hf O O O Hf O Hf O O O O O Hf O Hf O O O Hf O O Hf O O Hf Hf O O Hf O O O O Hf Hf O O O O Hf O Hf O O Hf O O O Hf O O O Hf O Hf O O Hf Y Y O Y O O O Y O Y O Sc O O O Y Sc O O O", "tags": "11100011111001000110111001011001110001011000001100101011000001110010000121212211121221122211111221212111221211112122221122111122221211222222112111111111111111111111", "positions_angstrom": [[3.318, 2.288, 11.873], [4.0, 3.734, 11.526], [6.374, 7.362, 9.233], [1.159, 3.825, 6.053], [6.919, 7.622, 6.069], [6.469, 1.469, 6.29], [10.155, 4.415, 10.101], [9.731, 5.112, 11.512], [0.539, 8.789, 12.275], [8.624, 9.648, 11.01], [3.028, 8.569, 11.007], [8.874, 3.632, 6.379], [10.361, 4.846, 8.554], [5.101, 1.245, 13.517], [3.841, 4.795, 5.857], [1.033, 4.197, 7.64], [7.846, 0.888, 6.968], [8.287, 0.552, 10.101], [4.189, 9.392, 10.166], [4.77, 3.497, 5.458], [7.421, 5.844, 11.624], [9.797, 1.08, 9.881], [2.954, 6.123, 14.825], [8.081, 8.376, 6.953], [1.217, 0.791, 8.29], [8.902, 6.567, 11.506], [1.856, 8.238, 7.471], [3.575, 6.483, 16.262], [0.44, 0.051, 9.425], [8.982, 2.022, 6.672], [10.392, 9.069, 8.923], [0.345, 5.169, 12.585], [6.548, 6.378, 12.884], [8.764, 8.945, 13.632], [2.26, 1.358, 7.187], [3.602, 4.779, 7.456], [3.718, 9.927, 8.681], [10.14, 1.394, 14.081], [2.317, 4.683, 5.265], [7.335, 1.405, 11.022], [3.961, 0.889, 12.392], [7.567, 8.204, 8.512], [1.594, 2.268, 6.039], [10.159, 4.002, 5.427], [4.715, 6.122, 5.536], [6.066, 3.047, 6.341], [8.196, 4.365, 11.901], [5.464, 8.419, 10.033], [0.318, 7.854, 7.946], [0.245, 6.421, 8.72], [1.478, 0.021, 10.644], [8.157, 9.908, 6.412], [2.754, -0.112, 12.9], [4.162, 3.597, 8.399], [10.568, 2.931, 14.109], [9.571, 9.558, 12.346], [7.372, 3.883, 5.817], [3.384, 2.216, 8.0], [7.768, 0.681, 8.553], [3.17, 9.232, 7.304], [5.41, 7.195, 6.545], [3.994, 3.976, 9.936], [6.712, 6.129, 10.226], [1.923, 9.495, 11.79], [5.585, 6.609, 8.06], [2.811, 0.039, 6.411], [4.624, 0.147, 11.098], [9.612, 7.793, 6.826], [8.996, 4.578, 7.701], [4.389, 8.449, 6.613], [5.712, 3.369, 7.913], [2.995, 7.858, 16.881], [4.87, 9.983, 23.058], [2.444, -0.245, 17.836], [6.342, 9.984, 21.673], [3.72, 10.082, 19.359], [3.578, 8.24, 23.43], [8.862, 6.482, 21.479], [3.257, 4.86, 12.4], [7.794, 8.242, 19.754], [1.096, 1.304, 18.209], [8.866, 2.983, 21.48], [0.405, 4.853, 16.041], [4.87, 2.984, 23.061], [7.454, 4.736, 21.965], [10.404, -0.282, 17.737], [1.167, 4.53, 17.93], [6.337, 6.484, 21.671], [0.771, 1.233, 23.481], [0.771, 8.235, 23.484], [6.382, 1.165, 18.115], [7.723, 2.968, 17.674], [8.966, 3.023, 19.333], [10.241, 1.326, 19.706], [5.407, 9.654, 18.391], [3.617, 9.984, 21.472], [6.018, 8.232, 23.486], [2.748, 8.202, 19.692], [10.122, 2.983, 23.061], [5.101, 2.866, 17.514], [2.204, 4.738, 21.959], [2.409, 1.259, 19.853], [10.251, 4.644, 19.439], [7.891, 10.093, 17.844], [2.207, 1.235, 21.958], [1.086, 6.487, 21.668], [8.516, 5.699, 14.995], [7.457, 1.234, 21.966], [7.694, 1.266, 19.809], [3.618, 3.422, 14.816], [6.793, 8.247, 17.924], [9.375, 6.526, 19.463], [6.342, 2.984, 21.674], [7.739, 4.715, 19.814], [2.206, 8.236, 21.957], [1.091, 9.985, 21.668], [0.769, 4.735, 23.484], [6.016, 4.735, 23.487], [2.382, 4.721, 19.808], [3.804, 2.994, 19.285], [10.12, 6.484, 23.061], [8.868, 9.978, 21.48], [4.919, 4.631, 19.556], [6.136, 0.75, 16.212], [8.525, 1.564, 14.572], [9.172, 10.055, 19.424], [3.615, 2.986, 21.477], [10.125, 9.981, 23.06], [8.828, 4.736, 23.434], [8.831, 1.236, 23.436], [1.224, 8.527, 17.709], [3.575, 4.74, 23.43], [10.512, 8.28, 16.111], [6.486, 3.519, 14.85], [7.456, 8.234, 21.964], [3.61, 6.493, 21.475], [1.09, 2.986, 21.668], [3.578, 1.237, 23.43], [4.867, 6.486, 23.059], [6.019, 1.234, 23.487], [3.712, 6.315, 19.359], [10.368, 8.383, 19.476], [8.828, 8.233, 23.437], [5.092, 2.274, 15.43], [6.349, 4.855, 17.955], [1.715, 4.441, 14.019], [3.094, 5.467, 17.508], [4.88, 5.14, 13.96], [10.808, 0.538, 15.241], [4.902, 1.306, 19.532], [0.541, 6.541, 18.043], [8.977, 9.974, 15.845], [5.517, 3.804, 12.125], [7.079, 2.427, 12.762], [7.462, 8.242, 15.98], [9.773, 6.517, 16.31], [5.452, 6.923, 18.602], [10.302, 2.857, 17.607], [5.184, 6.153, 16.043], [8.952, 3.522, 15.674], [7.697, 7.331, 14.25], [9.988, 0.625, 12.666], [8.246, 6.452, 17.794], [2.379, 2.865, 17.826]]}, "run_times": ["melt and quench of 2 cells with the learned potential PET-MAD, 64 runs (164 atoms): 2,374 to 6,176 s each on 4 vCPUs (AMD EPYC, Intel Xeon).", "r²SCAN relaxation, 128 runs (164 atoms): 116 to 1,543 s each on 16 vCPUs (AMD EPYC, Intel Xeon).", "HSE06 single point, 4 runs (164 atoms): 417 to 856 s each on 16 vCPUs (AMD EPYC, Intel Xeon)."]}